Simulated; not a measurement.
{"formula": "BaSr2AlO4F", "space_group": "I4/mcm", "property": "Seebeck coefficient against doping and temperature", "of": {"carriers": "electrons"}, "method": {"name": "Boltzmann equation at a constant relaxation time, on r²SCAN's bands with spin–orbit coupling", "program": "The DFT code and BoltzTraP2 26.3.1"}, "notes": ["BoltzTraP2 interpolated the bands from 103 k-points that symmetry leaves distinct, and misses further points near the edges by about 2 meV.", "Each mass is that of one parabolic band with as many electrons and the same conductivity or Seebeck coefficient.", "The values without an axis are for grains of all orientations side by side.", "While one sign of carrier conducts, the coefficient depends on how the relaxation time changes with energy, and not on its length. The second set of values has scattering in proportion to the density of states, which in doped crystals missed measurements by more, nearly always falling short, and sometimes had the wrong sign.", "Doping only moves the Fermi level in the static crystal's bands, which is crude at 10²¹ per cm³. Phonon drag and polarons are left out, and whether the crystal can be so doped or so heated isn't calculated.", "The remaining notes are on the crystal's structure and ground state.", "The gap in r²SCAN is typically 20 to 30% too narrow, by our tests."], "caution": "Some of these results are doubtful; see the notes after them.", "structure": {"cell": {"a": 6.901, "c": 11.206}, "sites": [["Ba", "4a", 0, 0, 0.25], ["Sr", "8h", 0.1688, 0.6688, 0], ["Al", "4b", 0, 0.5, 0.25], ["O", "16l", 0.1385, 0.6385, 0.3535], ["F", "4c", 0, 0, 0]], "relaxed_in": "r²SCAN", "starting_structure": "a calculated one from the Materials Cloud three-dimensional crystals database, as copied in the data set Massive Atomic Diversity"}, "values": {"net_doping_per_cm3": [1e+18, 1e+19, 1e+20, 1e+21], "seebeck_coefficient_microvolt_per_K": {"300 K": [-572, -375, -188, -61], "600 K": [-666, -468, -274, -102], "900 K": [-714, -516, -319, -132]}, "seebeck_coefficient_with_scattering_by_density_of_states_microvolt_per_K": {"300 K": [-523, -326, -144, -36], "600 K": [-612, -415, -222, -60], "900 K": [-660, -462, -266, -83]}, "seebeck_coefficient_by_axis_microvolt_per_K": {"a": {"300 K": [-575, -378, -191, -58], "600 K": [-668, -470, -276, -102], "900 K": [-714, -516, -319, -131]}, "c": {"300 K": [-569, -371, -184, -63], "600 K": [-664, -467, -273, -103], "900 K": [-714, -516, -319, -133]}}, "conductivity_over_relaxation_time_1e18_per_ohm_m_s": {"300 K": [0.026, 0.26, 2.6, 26], "600 K": [0.026, 0.26, 2.6, 25], "900 K": [0.024, 0.24, 2.4, 22]}, "conductivity_over_relaxation_time_by_axis_1e18_per_ohm_m_s": {"a": {"300 K": [0.02, 0.2, 2.0, 21], "600 K": [0.02, 0.2, 2.0, 20], "900 K": [0.019, 0.19, 1.9, 17]}, "c": {"300 K": [0.038, 0.38, 3.7, 37], "600 K": [0.036, 0.36, 3.6, 35], "900 K": [0.034, 0.34, 3.4, 31]}}, "fermi_level_above_the_conduction_band_bottom_eV": {"300 K": [-0.11, -0.05, 0.03, 0.19], "600 K": [-0.27, -0.15, -0.02, 0.17], "900 K": [-0.46, -0.28, -0.09, 0.14]}, "conductivity_mass_in_electron_masses": {"300 K": [1.1, 1.1, 1.1, 1.1], "600 K": [1.1, 1.1, 1.1, 1.1], "900 K": [1.2, 1.2, 1.2, 1.3]}, "seebeck_mass_in_electron_masses": {"300 K": [1.8, 1.8, 1.9, 2.1], "600 K": [1.9, 1.9, 1.9, 1.9], "900 K": [1.8, 1.8, 1.8, 1.7]}, "highest_power_factor_over_relaxation_time_1e10_W_per_m_K2_s": {"300 K": 11, "600 K": 29, "900 K": 40}, "doping_at_that_power_factor_per_cm3": {"300 K": 5e+20, "600 K": 5e+20, "900 K": 6e+20}, "seebeck_coefficient_at_that_power_factor_microvolt_per_K": {"300 K": -87, "600 K": -145, "900 K": -171}, "with_a_coefficient_of_at_least_100_microvolt_per_K": {"highest_power_factor_over_relaxation_time_1e10_W_per_m_K2_s": {"300 K": 11}, "doping_at_that_power_factor_per_cm3": {"300 K": 4e+20}, "seebeck_coefficient_at_that_power_factor_microvolt_per_K": {"300 K": -102}}, "gap_of_these_bands_eV": 5.18}, "ground_state": {"method": "r²SCAN", "program": "dft", "energy_above_hull_meV_per_atom": 0, "magnetic_order": "none"}, "notes_on_the_results": {"notes": ["The bands have a gap of 5.18 eV, against a gap of 5.18 eV without spin–orbit coupling.", "Within 0.3 eV of their bottom, the conduction bands have minima at the zone-boundary point k = (0.5, 0.5, 0) (2 valleys), at Γ (one valley, 0.09 eV higher) and at the zone-boundary point k = (0, 0, 1) (one valley, 0.28 eV higher). Here k is in the reciprocal axes of the conventional cell. Valleys with a barrier of under 15 meV between them count as one.", "The highest power factor is sought among the dopings of 10¹⁷ to 10²¹ per cm³ that give the coefficient the carriers' own sign, and leave the Fermi level within 0.5 eV of the gap. At 300 K its coefficient is under 100 μV/K in size, so the carriers' own conduction of heat would leave a poor thermoelectric."], "on_the_method": {"known_error": "In our only tests with gaps over 1 eV in r²SCAN, on three oxides and TiCoSb, whose gaps reach 2.2 eV, it fell short of all 14 measured coefficients, typically by a third."}}, "run_times": {"this_property": ["r²SCAN+SOC single point with band energies, 3 runs (18 atoms, 32 k-points): from 11 s (bands at 12 k-points) to 38 s (bands at 93 k-points) on 16 vCPUs (AMD EPYC), summing to 63 s.", "BoltzTraP2, band interpolation and Boltzmann transport (18 atoms, 17 bands, 103 irreducible k-points): 6 s on 4 vCPUs (Intel Xeon).", "BoltzTraP2, band interpolation and search for valleys (18 atoms, 17 bands, 103 irreducible k-points): 2 s on 4 vCPUs (Intel Xeon).", "Together these used 17 vCPU-minutes."]}}